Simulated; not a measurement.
{"subject": "Segregation of Ti in place of Al to the coincidence interface of NiAl(110) with Ru(0001)", "series": ["Guests in place of Al at the coincidence interface of NiAl(110) with Ru(0001), in which the guest changes", "Ti in place of Al at the interfaces of NiAl (CsCl type), in which the other material or the faces that meet changes"], "method": "Plane-wave PAW r²SCAN, at a cutoff of 480 eV, with no spin–orbit coupling, zero-point energy or entropy. The periodic cell has 172 sites and one guest for every 0.93 nm² of the interface, 8.1 Å from its images. Its size is fixed, and its second interface, whose atoms are held, is 14.3 Å away across the NiAl. The learned potential PET-MAD proposed forms at the interface from 61 starts. r²SCAN relaxed 8 of those forms, mostly the likeliest to be lowest. The perfect crystal, in a cell of 128 sites, was searched likewise. Throughout, the perfect crystal included, the guest replaces one Al atom. It may prefer another sort of site, which isn't compared here. A guest beside a vacancy wasn't tried, and a large one may lie lower there. Nor was it tried on the sites of the Ru or inside that, where it may lie lower. Relaxations ran to 0.015 eV/Å, looser than the program's default, on 4 k-points with a Gaussian smearing of 0.25 eV. Each energy is a single point on 25 k-points, at a smearing of 0.15 eV, with a search for lower electronic states, extrapolated to no smearing. In those the program solves a few k-points and interpolates to the rest, which isn't its default, and the search's trials take a coarser mesh. The other cells' meshes are about as dense. The other methods are such single points on r²SCAN's lowest structures, scaled to their own volume of NiAl: PBEsol (360 eV, lengths × 0.9993) and RPBE (360 eV, lengths × 1.0186). Neighbours are an element's atoms up to 1.25 times as far as its nearest. A segregation energy is a form's energy less that of the guest's lowest form in the perfect crystal, so a negative one means that the interface binds it. Whether the guest would dissolve or precipitate isn't tested.", "known_errors": "In our tests on 6 cases at interfaces, twice the area moved the lowest segregation energy by 0.04 eV on average (8% of the mean size, and at most 0.11 eV), and the change in the work of separation by 0.07 eV on average (8% of the mean size, and at most 0.18 eV). Harder searches on other potentials found a form over 0.05 eV lower, in the bulk or at the interface, in none of 20 random cases, and on the faces in 4 of 20. None of those tests had a compound wire or SiO2. ", "lab_check": "Too few measurements could be compared to pass or fail our segregation energies at interfaces. Against the only one, a loosely measured enthalpy at Al's interface with Al₂O₃, r²SCAN bound the guest too weakly, by 57% of the measured size.", "clean_interface": {"method": "r²SCAN", "surface_cells_of_wire_and_partner": [8, 15], "angle_between_their_shortest_lattice_vectors_deg": 30.0, "wire_strain_percent": 0, "partner_principal_strains_percent": [-0.2, -2.2], "wire_thickness_A": 14.3, "partner_thickness_A": 8.7, "wire_atoms_in_a_full_layer": 16, "wire_atoms_added_at_the_interface": 0, "wires_outer_layers": [{"atoms": 16, "spacing_from_the_partners_first_layer_A": 2.24}], "pairs_across_the_interface": {"Al-Ru": {"shortest_A": 2.43, "within_3.2_A": {"pairs_per_nm2": 25.9, "mean_A": 2.75}}, "Ni-Ru": {"shortest_A": 2.44, "within_3.24_A": {"pairs_per_nm2": 24.8, "mean_A": 2.77}}}, "work_of_separation_J_m2": 3.7, "work_of_parting_one_layer_within_the_wire_J_m2": 3.58, "found_by": "learned potentials' searches over translations and the number of the wire's formula units, with the lowest forms relaxed in r²SCAN. The orientation and termination were chosen, and the interface was kept sharp."}, "in_the_perfect_crystal": [{"form": "in place of Al", "r²SCAN": {"site_without_the_guest": {"neighbours": "8 Ni at a mean 2.48 Å and 6 Al at a mean 2.86 Å", "Voronoi_volume_A3": 11.7}, "guest_to_neighbours_A": {"Ni": [2.49, 2.49, 2.49, 2.49, 2.49, 2.49, 2.49, 2.49], "Al": [2.88, 2.88, 2.88, 2.88, 2.88, 2.88]}, "guest_Voronoi_volume_A3": 11.9, "largest_move_of_the_host_A": 0.02, "guest_Bader_charge_e": 1.41}}], "at_the_interface": [{"form": "in place of Al, 1.1 Å from the plane", "such_places_per_nm2": 2.16, "r²SCAN": {"site_without_the_guest": {"neighbours": "3 Ru at a mean 2.75 Å, 6 Ni at a mean 2.50 Å and 4 Al at a mean 2.91 Å", "Voronoi_volume_A3": 12.6}, "guest_to_neighbours_A": {"Ru": [2.32, 2.73], "Ni": [2.49, 2.51, 2.56, 2.56, 2.56, 2.61], "Al": [2.8, 2.91, 2.94, 3.13]}, "guest_Voronoi_volume_A3": 12.9, "largest_move_of_the_host_A": 0.07, "guest_Bader_charge_e": 1.4, "segregation_energy_eV": -0.37}}, {"form": "in place of Al, 1.1 Å from the plane (the roomiest site)", "such_places_per_nm2": 2.16, "r²SCAN": {"site_without_the_guest": {"neighbours": "6 Ni at a mean 2.49 Å, 3 Ru at a mean 2.74 Å and 4 Al at a mean 2.90 Å", "Voronoi_volume_A3": 12.6}, "guest_to_neighbours_A": {"Ru": [2.34, 2.72], "Ni": [2.46, 2.51, 2.57, 2.58, 2.58, 2.62], "Al": [2.81, 2.88, 2.96, 3.16]}, "guest_Voronoi_volume_A3": 12.9, "largest_move_of_the_host_A": 0.09, "guest_Bader_charge_e": 1.4, "segregation_energy_eV": -0.35}}, {"form": "in place of Al, 1.1 Å from the plane", "such_places_per_nm2": 2.16, "r²SCAN": {"site_without_the_guest": {"neighbours": "6 Ni at a mean 2.50 Å, 3 Ru at a mean 2.74 Å and 4 Al at a mean 2.88 Å", "Voronoi_volume_A3": 12.6}, "guest_to_neighbours_A": {"Ru": [2.39, 2.65], "Ni": [2.48, 2.48, 2.58, 2.58, 2.58, 2.6], "Al": [2.81, 2.89, 2.94, 3.05]}, "guest_Voronoi_volume_A3": 12.9, "largest_move_of_the_host_A": 0.09, "guest_Bader_charge_e": 1.41, "segregation_energy_eV": -0.3}}, {"form": "in place of Al, 1.1 Å from the plane", "such_places_per_nm2": 2.16, "r²SCAN": {"site_without_the_guest": {"neighbours": "6 Ni at a mean 2.49 Å, 3 Ru at a mean 2.75 Å and 4 Al at a mean 2.88 Å", "Voronoi_volume_A3": 12.5}, "guest_to_neighbours_A": {"Ru": [2.43, 2.58, 2.98], "Ni": [2.46, 2.5, 2.53, 2.57, 2.6, 2.6], "Al": [2.84, 2.9, 2.91, 3.06]}, "guest_Voronoi_volume_A3": 12.8, "largest_move_of_the_host_A": 0.09, "guest_Bader_charge_e": 1.41, "segregation_energy_eV": -0.26}}, {"form": "in place of Al, 3.2 Å from the plane", "such_places_per_nm2": 1.08, "r²SCAN": {"site_without_the_guest": {"neighbours": "8 Ni at a mean 2.45 Å and 6 Al at a mean 2.90 Å", "Voronoi_volume_A3": 11.6}, "guest_to_neighbours_A": {"Ni": [2.36, 2.4, 2.49, 2.49, 2.5, 2.5, 2.5, 2.51], "Al": [2.89, 2.89, 2.89, 2.9, 2.96, 2.96]}, "guest_Voronoi_volume_A3": 11.8, "largest_move_of_the_host_A": 0.07, "guest_Bader_charge_e": 1.4, "segregation_energy_eV": -0.12}}, {"form": "in place of Al, 3.1 Å from the plane", "such_places_per_nm2": 1.08, "r²SCAN": {"site_without_the_guest": {"neighbours": "8 Ni at a mean 2.47 Å and 6 Al at a mean 2.87 Å", "Voronoi_volume_A3": 11.7}, "guest_to_neighbours_A": {"Ni": [2.44, 2.46, 2.49, 2.49, 2.49, 2.49, 2.51, 2.51], "Al": [2.85, 2.85, 2.87, 2.9, 2.9, 2.93]}, "guest_Voronoi_volume_A3": 11.8, "largest_move_of_the_host_A": 0.04, "guest_Bader_charge_e": 1.4, "segregation_energy_eV": -0.1}}, {"form": "in place of Al, 3.2 Å from the plane (the tightest site)", "such_places_per_nm2": 1.08, "r²SCAN": {"site_without_the_guest": {"neighbours": "8 Ni at a mean 2.46 Å and 6 Al at a mean 2.92 Å", "Voronoi_volume_A3": 11.5}, "guest_to_neighbours_A": {"Ni": [2.35, 2.37, 2.49, 2.49, 2.49, 2.5, 2.51, 2.51], "Al": [2.86, 2.87, 2.88, 2.88, 3.04, 3.04]}, "guest_Voronoi_volume_A3": 11.7, "largest_move_of_the_host_A": 0.03, "guest_Bader_charge_e": 1.39, "segregation_energy_eV": -0.03}}], "lowest_form": {"segregation_energy_eV": {"r²SCAN": -0.37, "PBEsol": -0.33, "RPBE": -0.31}, "agreement": "The methods agree on the sign. In r²SCAN, PBEsol and RPBE the interface binds the guest. They span 0.06 eV, or 16% of the largest."}, "cohesion": {"method": "The cell is parted between its two materials by 13 Å of vacuum, with a dipole correction, and relaxed. The change in the work of separation is the guest's energy on the faces less that in its lowest form at the interface (Rice and Wang's measure), so a positive one strengthens it and a negative one embrittles it. This is ideal brittle parting, with no plasticity, and it matters only as far as the guest gathers there. r²SCAN relaxed 3 of the potential's forms on the faces. The two materials stay joined at the cell's second interface.", "lab_check": "This sort missed its lab check, of the sign of a guest's effect on adhesion. With the guest in the lowest form that counted on either face, r²SCAN (in some cases r²SCAN+rVV10) had the right sign in 12 of 13 cases where it lowers a measured adhesion, and in 6 of 11 where it raises one (3 of 11 before we found values on oxides' faces unsound, and stopped counting them). With the guest kept on the wire's face those were 9 of 13 and 9 of 11. Most of the measurements are loose, and a bare face can be far more reactive than a real one.", "doubts": ["Some of these results are doubtful; see the notes after them."], "with_the_guest_on_the_face_of_the_wire": {"form": "in place of Al, 2.0 Å beneath the outermost plane of the face of NiAl", "r²SCAN": {"site_without_the_guest": {"neighbours": "8 Ni at a mean 2.46 Å and 6 Al at a mean 2.89 Å", "Voronoi_volume_A3": 11.5}, "guest_to_neighbours_A": {"Ni": [2.38, 2.38, 2.49, 2.49, 2.49, 2.49, 2.53, 2.53], "Al": [2.89, 2.89, 2.89, 2.89, 2.92, 2.92]}, "guest_Voronoi_volume_A3": 11.8, "largest_move_of_the_host_A": 0.05, "guest_Bader_charge_e": 1.4, "change_in_work_function_eV": -0.01, "segregation_energy_eV": -0.16}, "change_in_work_of_separation_eV_per_guest": {"r²SCAN": 0.21, "PBEsol": 0.17, "RPBE": 0.16}, "at_this_coverage": {"r²SCAN": {"J_m2": 0.04, "percent_of_the_clean_work": 1.0}}, "agreement": "The methods agree on the sign. In r²SCAN, PBEsol and RPBE it raises the work of separation of the interface. They span 0.05 eV, or 24% of the largest."}, "with_the_guest_on_the_face_of_the_other_material": {"form": "1.8 Å beyond the outermost plane of the face of Ru, with one Al site left empty on the other face", "r²SCAN": {"site_without_the_guest": {"neighbours": "6 Ni at a mean 2.51 Å and 4 Al at a mean 2.89 Å"}, "guest_to_neighbours_A": {"Ru": [2.35, 2.37, 2.37]}, "largest_move_of_the_host_A": 0.11, "guest_Bader_charge_e": 1.12, "change_in_work_function_eV": -0.91, "segregation_energy_eV": 1.47}, "change_in_work_of_separation_eV_per_guest": {"r²SCAN": 1.84, "PBEsol": 1.84, "RPBE": 1.54}, "at_this_coverage": {"r²SCAN": {"J_m2": 0.32, "percent_of_the_clean_work": 8.6}}, "agreement": "The methods agree on the sign. In r²SCAN, PBEsol and RPBE it raises the work of this parting, which isn't the easiest. They span 0.30 eV, or 16% of the largest."}, "notes_on_the_results": {"doubts": ["The clean NiAl parts more easily within itself, so this isn't where the joint would break, and its own atoms may also gain by staying on the other face."]}}, "structure": {"about": "The lowest form at the interface, relaxed in r²SCAN, in Å, from the guest outwards. The interface is normal to z.", "cell": [[0.0, 8.099, 0.0], [-11.454, -4.05, 0.0], [-1.27, 0.0, 22.998]], "atoms": "Ti 0.00 0.00 0.00; Ru 0.24 0.92 2.12; Ni -1.68 -1.84 -0.10; Ni 1.71 -1.83 -0.13; Ni 1.22 2.24 -0.13; Ni -1.43 0.18 -2.12; Ni 1.44 0.19 -2.11; Ni -1.28 2.27 -0.21; Ru 0.19 -1.87 1.99; Al 0.01 -1.83 -2.13; Al -2.89 0.30 -0.08; Al 2.92 0.39 -0.10; Ru -2.04 -0.52 2.14; Al 0.02 2.21 -2.21; Ru 2.48 -0.57 2.12; Al -0.01 -3.62 -0.10; Ru -2.12 2.19 2.09; Ru 2.57 2.22 2.03; Al -2.86 -1.82 -2.21; Al 2.86 -1.83 -2.23; Ru 0.24 3.50 2.13; Al 0.00 0.19 -4.17; Al -2.84 2.22 -2.13; Al 2.85 2.22 -2.13; Ru -2.03 -3.20 2.13; Ru 0.97 -0.50 4.22; Ru -1.32 0.86 4.22; Ru 2.49 -3.12 2.13; Ni 4.20 -1.82 -0.25; Ni -1.43 -3.83 -2.13; Ni -4.31 -1.81 -0.33; Ni -1.42 -1.83 -4.18; Ni 1.43 -1.83 -4.20; Ni 4.30 0.22 -2.15; Ni -4.30 0.22 -2.15; Ru -1.32 -1.85 4.26; Ni -4.34 2.22 -0.14; Al -2.92 -3.93 -0.09; Ru -4.34 0.85 2.12; Ru 0.99 2.20 4.28; Ni -1.43 2.22 -4.20; Ni 1.44 4.26 -2.12; Ni 1.44 2.22 -4.21; Ni 4.47 2.22 -0.13; Al 2.92 4.06 -0.10; Al -2.86 0.20 -4.18; Al 2.86 0.20 -4.19; Ru -4.35 -1.85 2.12; Ru 4.78 0.88 2.12; Ru 0.97 -3.20 4.22; Ru 3.25 0.85 4.22; Ru -3.61 -0.51 4.23; Ru 4.87 -1.85 2.10; Ru 3.29 -1.84 4.21; Ru -1.32 3.54 4.21; Al 0.01 -3.85 -4.17; Al -5.71 0.26 -0.09; Ru -3.63 2.20 4.24; Ni -4.30 -3.87 -2.16; Ni -4.29 -1.83 -4.21; Ni 4.30 -1.83 -4.20; Ru 4.78 3.53 2.12; Al -2.86 -3.86 -4.18; Ni -1.43 0.19 -6.21; Al 5.71 -1.83 -2.16; Ni -4.29 2.22 -4.16; Ni 1.43 0.19 -6.21; Ni 4.28 2.22 -4.19; Ni 4.29 4.23 -2.15; Ru -3.60 -3.19 4.22; Ru 3.26 3.56 4.23; Ru 0.22 0.86 6.37; Al 0.00 -1.84 -6.21; Al 5.72 2.23 -2.21; Ru 0.21 -1.85 6.31; Al 0.00 2.21 -6.22; Al 2.86 4.24 -4.19; Ru -4.35 -4.55 2.12; Ru -2.07 -0.50 6.37; Ru 2.50 -0.51 6.37; Al -5.70 -3.91 -0.09; Ru -2.10 2.20 6.33; Al -2.85 -1.84 -6.21; Al 2.86 -1.84 -6.21; Al 5.73 0.19 -4.19; Ru 2.52 2.20 6.33; Al -2.87 2.21 -6.21; Al 2.87 2.21 -6.22; Ru 0.21 3.54 6.37; Ru -5.90 0.85 4.23; Ru -2.07 -3.20 6.37; Ni -1.43 -3.87 -6.21; Ru -5.90 -1.85 4.20; Ni -4.29 0.18 -6.21; Ni 4.29 0.18 -6.22; Ni 1.43 4.24 -6.22; Ru -4.36 0.84 6.35; Ru -4.39 -1.85 6.37; Ru 4.79 0.85 6.35; Ru 4.80 -1.85 6.36; Al 0.00 0.18 -8.25; Al 5.73 4.25 -4.19; Ru 2.50 4.91 6.36; Ni -4.29 -3.85 -6.21; Ru 0.93 -0.53 8.44; Ni -1.42 -1.84 -8.23; Ni 1.42 -1.84 -8.23; Ru -5.90 -4.54 4.23; Ru -1.33 0.93 8.45; Ni -1.44 2.21 -8.23; Ni 1.43 2.21 -8.24; Al 5.74 -1.84 -6.21; Ni 4.30 4.24 -6.22; Ru 4.79 3.55 6.35; Al -2.86 0.19 -8.24; Al 2.86 0.19 -8.25; Al 5.72 2.21 -6.22; Ru 1.02 2.20 8.50; Ru -1.32 -1.85 8.58; Ru -4.36 -4.54 6.35; Ru 0.93 -3.17 8.44; Ru 3.23 0.84 8.46; Al 0.00 -3.86 -8.25; Ru -3.59 -0.57 8.45; Ru -1.33 3.47 8.45; Ru 3.27 -1.85 8.45; Ni 4.29 -1.84 -8.22; Ni -4.29 -1.84 -8.22; Al -2.86 -3.87 -8.24; Ru -3.69 2.20 8.53; Ni -4.28 2.21 -8.25; Ni 4.28 2.21 -8.27; Al 2.86 4.23 -8.25; Ru -3.59 -3.13 8.45; Ru 3.23 3.55 8.46; Al 5.73 0.19 -8.24; Ru -5.89 0.87 8.46; Ni -1.43 0.17 -10.30; Ni 1.42 0.17 -10.31; Al -0.01 2.21 -10.21; Al 0.00 -1.85 -10.29; Ru -5.96 -1.85 8.48; Al -2.85 -1.84 -10.20; Al -1.27 -0.05 10.67; Al 2.85 -1.84 -10.21; Al 1.63 0.31 10.66; Ni 0.41 -1.85 10.68; Al 5.73 4.23 -8.24; Al -2.84 2.20 -10.30; Al 2.83 2.20 -10.31; Ni -0.07 2.20 10.73; Ni -1.43 -3.86 -10.31; Ni -4.29 0.20 -10.28; Ni 4.29 0.20 -10.28; Ni 1.43 4.24 -10.31; Ni -2.52 2.20 10.73; Ni -2.95 -1.85 10.70; Ru -5.89 -4.57 8.46; Al -1.27 -3.65 10.67; Ni 3.13 2.20 10.71; Ni 2.99 -1.85 10.89; Al -4.17 0.33 10.67; Al 1.63 4.09 10.66; Al 4.45 0.19 10.66; Ni -4.29 -3.89 -10.27; Al 5.73 -1.84 -10.23; Ni 4.29 4.21 -10.28; Al 5.74 2.21 -10.25; Al -4.17 -4.03 10.67; Al 4.45 4.21 10.66; Ni -5.49 -1.85 10.87; Ni -5.68 2.20 10.71"}, "run_times": ["relaxations with the learned potential PET-MAD, which propose the guest's sites, 3 runs (128 to 172 atoms): 47 to 245 s each on 16 vCPUs (AMD EPYC, Intel Xeon).", "r²SCAN relaxation, 12 runs (128 to 172 atoms): 86 to 590 s each on 8 vCPUs (AMD EPYC, AMD EPYC 9755, Intel Xeon).", "r²SCAN single point, with a search for lower electronic states, in the DFT code, 2 runs (128 to 172 atoms): 30 to 83 s each on one H200.", "r²SCAN single point, with a search for lower electronic states, in the DFT code, 4 runs (128 to 172 atoms): 33 to 103 s each on one H100.", "PBEsol stresses of the perfect crystal, for its lattice, in the DFT code (2 atoms): 5 s on 16 vCPUs (AMD EPYC).", "PBEsol single point, with a search for lower electronic states, in the DFT code, 4 runs (128 to 172 atoms): 19 to 36 s each on one H100.", "PBEsol single point, with a search for lower electronic states, in the DFT code, 3 runs (128 to 172 atoms): 56 to 765 s each on 16 vCPUs (AMD EPYC, Intel Xeon).", "RPBE stresses of the perfect crystal, for its lattice, in the DFT code (2 atoms): 7 s on 16 vCPUs (AMD EPYC).", "RPBE single point, with a search for lower electronic states, in the DFT code, 2 runs (128 to 172 atoms): 23 to 24 s each on one H200.", "RPBE single point, with a search for lower electronic states, in the DFT code, 3 runs (128 to 172 atoms): 88 to 796 s each on 16 vCPUs (AMD EPYC, Intel Xeon).", "r²SCAN single point, with a search for lower electronic states, in the DFT code, 8 runs (172 atoms): 1,092 to 3,151 s each on 16 vCPUs (AMD EPYC, AMD EPYC 9755, Intel Xeon).", "PBEsol single point, with a search for lower electronic states, in the DFT code (172 atoms): 24 s on one H200.", "r²SCAN relaxation (172 atoms): 15 s on one H200.", "r²SCAN relaxation, 4 runs (172 atoms): 272 to 628 s each on 16 vCPUs (AMD EPYC 9755, Intel Xeon, Intel Xeon 6975P-C).", "RPBE single point, with a search for lower electronic states, in the DFT code, 3 runs (172 atoms): 36 s each on one H100."]}